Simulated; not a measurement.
{"formula": "Cs2CuCl3", "space_group": "C2/c", "property": "spin–orbit splittings at the band edges", "method": {"name": "r²SCAN with spin–orbit coupling", "program": "dft", "known_error": "In our tests on 11 semiconductors with no atom heavier than tellurium, r²SCAN's split-off energies were typically 5% under the measured ones (in Carrier and Wei, arXiv:cond-mat/0403409), while its gaps are usually too narrow, and its spin splittings have had only one test against measurement (Sakano et al., arXiv:1205.3005)."}, "notes": ["The bands, and so the gap, were made self-consistent with spin–orbit coupling, with no atom moved.", "The crystal has an inversion, which with time reversal keeps every level twofold, so no band's spins are split.", "The remaining notes are on the crystal's structure and ground state.", "r²SCAN binds monovalent Cu in halides too weakly against divalent Cu and the metal, by 0.3 to 0.5 eV for each Cu atom in our tests against measurement. So it makes the real CuCl, CuBr and CuI unstable, and halides with less Cu too stable.", "r²SCAN+rVV10 puts Cu's and Ag's filled d levels too high, so such a compound's gap is typically 1 to 2 eV too narrow, and can close."], "values": {"r²SCAN_gap_without_the_coupling_eV": 3.1, "r²SCAN_gap_with_the_coupling_eV": 3.04, "valence_top_at": "Γ", "conduction_bottom_at": "Γ", "valence_spin_splitting_meV": 0, "valence_spin_splitting_coefficient_α_eV_Å": 0, "conduction_spin_splitting_meV": 0, "conduction_spin_splitting_coefficient_α_eV_Å": 0}, "structure": {"cell": {"a": 11.016, "b": 8.253, "c": 9.224, "beta": 115.12}, "sites": [["Cs", "8f", 0.152, 0.2001, 0.1608], ["Cu", "4e", 0, 0.5848, 0.25], ["Cl", "4e", 0, 0.8552, 0.25], ["Cl", "8f", 0.1487, 0.4465, 0.4561]], "relaxed_in": "r²SCAN+rVV10", "starting_structure": "a calculated one from the Alexandria database"}, "ground_state": {"method": "r²SCAN+rVV10", "program": "dft", "energy_above_hull_meV_per_atom": 17, "magnetic_order": "none"}, "notes_on_the_results": {"notes": ["Without the coupling, neither edge is a threefold level that lies clear of the other bands, so no split-off energy is given."]}, "run_times": {"this_property": ["r²SCAN single point, 2 runs (12 atoms): 8 s (36 k-points) and 15 s (100 k-points) on 4 vCPUs.", "r²SCAN single point with band energies (12 atoms, 36 k-points, bands at 61 k-points): 16 s on 16 vCPUs (Intel Xeon).", "r²SCAN single point with band energies (12 atoms, 36 k-points, bands at 6 k-points): 7 s on 4 vCPUs (AMD EPYC).", "r²SCAN+SOC single point with band energies (12 atoms, 36 k-points, with a search for the band edges over many further k-points): 17 s on 16 vCPUs (Intel Xeon).", "Together these used 11 vCPU-minutes."]}}